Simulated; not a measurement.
{"material": "amorphous SiO₂/largely crystalline HfO₂ with an oxide layer of 50% Dy and 50% Nb", "family": "dipole layers between amorphous silica and largely crystalline hafnia", "design": {"dopant": "Dy", "codopant": "Nb", "share": 50}, "added_cations_1e14_per_cm2": {"Dy": 3.63, "Nb": 3.63}, "method": "Learned potentials made this structure. NEP89 quenched the two films, and PET-MAD relaxed them, and then, with every mass set to 25 u, melted the middle of the stack at 5000 K, held it at 3200 K for 4.5 ps, cooled it to 1400 K in 9 ps and then to 100 K, and relaxed it. r²SCAN in our DFT code at 500 eV (PAW, Γ point, dipole correction) then relaxed it for up to 12 steps, towards 0.12 eV/Å. Atoms tagged 0 stayed where the potentials put them, and those tagged 2 moved as one body. The undoped stacks' and crystalline oxides' values were calculated beforehand in our DFT code, with the same PAW files. A threshold shift is the vacuum step of a blank, which is the same stack with a layer of HfO₂, less this stack's. The learned potential is poor for open 4f shells, so it melted Y in place of Dy, and only the DFT relaxation tells the two apart. There Dy is trivalent, with its 4f electrons held in the core, so their levels are left out of the gap.", "check_against_measurements": "This method missed its check: for six elements, differences between mean shifts were 0.32 V off, where 0.25 was allowed and predicting no change gives 0.44. That supports a large change's direction, and not its size. The other quantities are unchecked. Measured with Dy alone, in other stacks: about −0.25 V from a 1 nm cap, of which an unknown share reached the interface (Van Elshocht et al., Journal of Vacuum Science and Technology B 27, 209, 2009). No measured shift was compared for Nb.", "limits": "There is no silicon channel, gate metal or fixed charge, and the layer was put at the interface by hand. The potentials have no explicit long-range electrostatics. PET-MAD's energies favour large dipoles more than r²SCAN's do, so it probably exaggerates differences between layers. The slab's free faces can set its gap. The melt's height is fixed by an assumed volume for each oxide, which the added thickness mostly repeats.", "note": "This is one small glass. Its step scatters from glass to glass by 0.6 to 1.2 V, depending on the layer, so only the mean of many is a prediction. A state's shares are as our DFT code divides it among the atoms, and another division would give other shares.", "caution": "Some of these results are doubtful; see the notes after them.", "zero_of_the_shifts": "The blank only adds HfO₂ to HfO₂, which should shift nothing, yet its vacuum step lies 0.26 ± 0.05 V from that of the stack with no layer, for an unknown cause. So the zero of these shifts is unsure by about that much, and those from the blank were mostly more negative than the measured ones.", "threshold_shift_of_all_cells_V": {"mean": -0.308, "standard_error": 0.074, "cells": 126, "mean_from_the_stack_with_no_layer": -0.041}, "r2SCAN": {"vacuum_step_hafnia_less_silica_eV": -1.466, "slab_gap_eV": 3.552, "highest_filled_state_shares": {"O": 0.95, "Si": 0.02, "Hf": 0.01, "Nb": 0.01, "Dy": 0.01}, "lowest_empty_state_shares": {"O": 0.33, "Si": 0.0, "Hf": 0.07, "Nb": 0.59, "Dy": 0.01}, "threshold_shift_V": -0.479, "largest_force_left_eV_per_angstrom": 0.367, "dopants": {"Dy": {"effective_coordination_number": 5.48, "oxygen_bond_angstrom": 2.274, "share_of_its_oxygens_on_Si": 0.33, "share_of_its_oxygens_on_Hf": 0.61}, "Nb": {"effective_coordination_number": 4.74, "oxygen_bond_angstrom": 1.916, "share_of_its_oxygens_on_Si": 0.24, "share_of_its_oxygens_on_Hf": 0.53}}, "Si_O_Si_bridges": 43, "oxygens_on_one_Si": 10, "O_O_bonds": 0}, "structure_from_the_learned_potentials": {"cell_angstrom": [10.5, 10.5, 30.0], "elements": "O O O O O Si Si O Si Si Si Si O O O O O O Si O O O Si O Si Si O Si Si O O O O O O Si O O O O Si O O O O Si Si Si O O O Si Si Si O O O O O O O Si O O O Si O O Si Si O O Hf Hf O Hf Hf O Hf O O O O O Hf O O O O Hf O O Hf Hf Hf Hf Hf O Hf O O Hf Hf O O O O O O O O Hf O O Hf O Hf O O O O O Hf O O Hf O O O O O Hf O O O O Hf O Hf O O O Hf O Nb Dy Dy O O Nb Nb O O O O O O O O O O O O Dy O O Nb Dy", "tags": "111000101010110100111100010011000101110011101011010100111101110001110000212121122211121111122121111122212111222222222221211111122122211121121222111111111111111111111111", "positions_angstrom": [[7.184, 0.757, 9.894], [0.784, 8.088, 9.164], [10.277, 1.725, 12.571], [3.056, 2.138, 5.524], [9.836, 2.84, 7.817], [6.588, 8.017, 8.773], [9.126, 9.222, 12.367], [6.633, 6.939, 7.569], [2.418, 8.232, 9.355], [5.746, 5.693, 7.081], [8.365, 3.9, 11.972], [9.728, 3.36, 6.262], [9.071, 9.897, 10.861], [4.929, 0.681, 14.604], [7.892, 8.933, 8.619], [3.07, 10.407, 12.944], [4.562, 0.267, 6.691], [6.863, 2.815, 7.757], [7.847, 6.785, 11.039], [1.582, 3.426, 11.844], [9.037, 3.814, 13.472], [6.526, 7.345, 10.261], [1.737, 2.535, 6.358], [1.404, 1.349, 7.434], [3.181, 6.99, 6.937], [0.028, 6.752, 9.74], [0.522, 5.616, 8.766], [4.098, 9.515, 7.558], [10.008, 2.575, 13.96], [6.569, 8.135, 15.91], [2.936, 9.624, 8.709], [5.341, 8.984, 8.447], [10.031, 4.957, 6.387], [0.864, 9.92, 15.211], [1.696, 6.51, 6.536], [0.286, 2.614, 11.26], [2.549, 8.197, 10.97], [9.598, 3.675, 10.928], [3.284, 7.019, 8.571], [5.412, 4.876, 8.443], [4.292, 0.981, 13.16], [0.571, 1.738, 9.942], [7.634, 5.3, 11.66], [1.871, 3.975, 7.126], [6.686, 1.828, 16.202], [6.883, 3.196, 6.162], [1.341, 7.73, 11.975], [2.276, 3.399, 13.315], [3.531, 8.483, 6.435], [2.813, 4.762, 13.979], [0.426, 2.668, 5.402], [6.376, 6.548, 15.724], [5.512, 3.273, 8.557], [0.095, 1.511, 8.389], [8.939, 6.728, 9.828], [8.51, 9.953, 13.642], [0.569, 6.51, 11.268], [7.354, 2.642, 11.854], [6.562, 4.777, 6.032], [5.38, 0.925, 11.953], [3.484, 8.802, 15.314], [8.409, 10.255, 9.421], [9.449, 0.382, 8.291], [4.343, 6.039, 6.357], [8.344, 2.953, 5.554], [6.383, 1.716, 10.942], [5.495, 2.751, 10.067], [8.365, 7.77, 12.2], [0.892, 5.282, 7.227], [4.426, 1.811, 6.315], [4.299, 2.592, 7.738], [5.72, 2.302, 5.467], [7.515, 1.816, 24.168], [0.716, 2.689, 20.434], [2.262, 0.673, 24.588], [0.53, 7.895, 20.494], [4.014, 1.823, 24.168], [9.261, 6.915, 20.766], [2.357, 5.423, 19.149], [2.259, 5.926, 24.596], [0.511, 3.076, 22.589], [9.262, 8.366, 24.537], [7.571, 6.572, 18.909], [2.429, 1.605, 20.45], [4.125, 2.85, 20.445], [5.767, 0.672, 24.591], [9.305, 4.166, 20.686], [1.259, 3.662, 18.765], [9.372, 1.639, 20.589], [7.543, 2.833, 20.405], [7.63, 1.329, 18.916], [0.509, 5.602, 22.781], [4.01, 7.076, 24.165], [2.531, 0.328, 18.76], [9.262, 9.734, 23.059], [9.218, 5.403, 19.064], [7.533, 7.968, 20.503], [5.839, 4.226, 20.921], [4.715, 1.498, 16.477], [2.275, 6.826, 20.722], [9.26, 5.924, 24.598], [0.511, 1.819, 24.168], [5.763, 9.737, 23.062], [2.064, 9.137, 17.633], [5.762, 5.928, 24.595], [5.779, 9.457, 20.97], [7.534, 9.377, 19.055], [2.287, 4.167, 20.95], [7.514, 0.351, 22.77], [5.761, 3.115, 24.542], [9.263, 3.111, 24.551], [2.261, 9.74, 23.059], [2.259, 8.368, 24.531], [0.511, 8.328, 22.578], [7.512, 7.073, 24.168], [0.511, 0.354, 22.773], [9.262, 4.483, 23.076], [7.521, 3.074, 22.589], [5.758, 8.369, 24.537], [4.366, 1.528, 18.694], [4.013, 8.328, 22.579], [9.166, 10.277, 17.099], [5.749, 5.53, 19.185], [2.163, 9.392, 20.784], [0.513, 6.332, 18.991], [5.896, 0.166, 19.31], [4.526, 3.513, 15.999], [7.517, 8.323, 22.581], [4.011, 5.601, 22.782], [5.838, 1.69, 20.72], [4.015, 0.354, 22.775], [5.762, 4.489, 23.073], [2.264, 3.114, 24.543], [5.553, 10.247, 17.173], [7.249, 4.042, 18.754], [9.604, 4.133, 17.495], [0.51, 7.075, 24.165], [9.202, 9.555, 20.948], [3.912, 8.095, 20.54], [9.261, 0.668, 24.589], [10.225, 7.503, 16.376], [7.514, 5.6, 22.781], [2.259, 4.487, 23.072], [4.014, 3.076, 22.586], [2.222, 9.229, 14.166], [7.444, 10.24, 15.625], [0.683, 2.588, 16.925], [0.291, 8.917, 12.451], [2.641, 5.585, 16.902], [9.178, 0.122, 19.29], [3.821, 5.134, 15.577], [5.042, 6.341, 14.73], [9.436, 2.135, 15.392], [0.471, 1.104, 18.725], [3.542, 2.416, 13.236], [2.59, 1.335, 16.929], [7.522, 5.507, 15.448], [3.965, 6.841, 18.889], [10.348, 9.001, 18.91], [2.063, 7.478, 13.398], [5.742, 6.941, 20.665], [5.496, 6.043, 17.08], [1.077, 2.976, 14.407], [4.443, 8.28, 17.165], [4.108, 4.246, 19.007], [4.142, 9.485, 19.069], [0.225, 9.056, 16.923], [7.822, 3.625, 16.412]]}, "structure_after_r2SCAN": {"cell_angstrom": [10.5, 10.5, 30.0], "elements": "O O O O O Si Si O Si Si Si Si O O O O O O Si O O O Si O Si Si O Si Si O O O O O O Si O O O O Si O O O O Si Si Si O O O Si Si Si O O O O O O O Si O O O Si O O Si Si O O Hf Hf O Hf Hf O Hf O O O O O Hf O O O O Hf O O Hf Hf Hf Hf Hf O Hf O O Hf Hf O O O O O O O O Hf O O Hf O Hf O O O O O Hf O O Hf O O O O O Hf O O O O Hf O Hf O O O Hf O Nb Dy Dy O O Nb Nb O O O O O O O O O O O O Dy O O Nb Dy", "tags": "111000101010110100111100010011000101110011101011010100111101110001110000212121122211121111122121111122212111222222222221211111122122211121121222111111111111111111111111", "positions_angstrom": [[7.237, 0.805, 9.775], [0.81, 8.09, 9.184], [10.73, 1.812, 12.472], [3.056, 2.138, 5.524], [9.836, 2.84, 7.817], [6.588, 8.017, 8.773], [9.248, 9.265, 12.278], [6.633, 6.939, 7.569], [2.438, 8.231, 9.356], [5.746, 5.693, 7.081], [8.659, 3.961, 11.949], [9.728, 3.36, 6.262], [9.124, 9.953, 10.802], [5.066, 0.522, 14.568], [7.892, 8.933, 8.619], [3.746, 10.045, 12.637], [4.562, 0.267, 6.691], [6.863, 2.815, 7.757], [7.905, 6.83, 11.062], [1.99, 3.52, 11.618], [9.296, 3.729, 13.465], [6.56, 7.318, 10.26], [1.737, 2.535, 6.358], [1.404, 1.349, 7.434], [3.181, 6.99, 6.937], [0.072, 6.746, 9.76], [0.522, 5.616, 8.766], [4.098, 9.515, 7.558], [10.481, 2.638, 13.849], [7.328, 8.153, 15.628], [2.936, 9.624, 8.709], [5.341, 8.984, 8.447], [10.031, 4.957, 6.387], [1.956, 9.856, 14.969], [1.696, 6.51, 6.536], [0.624, 2.735, 11.162], [2.616, 8.154, 10.954], [9.937, 3.83, 10.952], [3.284, 7.019, 8.571], [5.412, 4.876, 8.443], [4.616, 0.859, 13.063], [0.685, 1.785, 9.876], [7.864, 5.346, 11.728], [1.871, 3.975, 7.126], [7.358, 1.889, 15.818], [6.883, 3.196, 6.162], [1.392, 7.706, 11.951], [2.725, 3.465, 13.08], [3.531, 8.483, 6.435], [3.54, 4.744, 13.628], [0.426, 2.668, 5.402], [7.279, 6.546, 15.429], [5.512, 3.273, 8.557], [0.095, 1.511, 8.389], [8.988, 6.794, 9.849], [8.824, 10.115, 13.545], [0.643, 6.457, 11.263], [7.682, 2.725, 11.639], [6.562, 4.777, 6.032], [5.822, 0.991, 12.012], [4.309, 7.924, 14.99], [8.421, 10.257, 9.388], [9.449, 0.382, 8.291], [4.343, 6.039, 6.357], [8.344, 2.953, 5.554], [6.604, 1.81, 10.872], [5.566, 2.778, 10.081], [8.354, 7.883, 12.193], [0.892, 5.282, 7.227], [4.426, 1.811, 6.315], [4.299, 2.592, 7.738], [5.72, 2.302, 5.467], [8.484, 1.84, 23.856], [1.635, 2.727, 20.143], [3.231, 0.696, 24.275], [1.5, 7.886, 20.203], [4.984, 1.847, 23.855], [10.211, 6.953, 20.44], [3.294, 5.43, 18.794], [3.228, 5.95, 24.283], [1.481, 3.1, 22.277], [10.231, 8.39, 24.224], [8.502, 6.59, 18.592], [3.359, 1.643, 20.213], [5.052, 2.886, 20.148], [6.736, 0.696, 24.278], [10.245, 4.2, 20.353], [2.146, 3.697, 18.462], [10.262, 1.67, 20.336], [8.468, 2.872, 20.09], [8.578, 1.371, 18.574], [1.479, 5.625, 22.468], [4.979, 7.1, 23.853], [3.447, 0.318, 18.589], [10.232, 9.758, 22.746], [10.17, 5.444, 18.728], [8.482, 8.001, 20.176], [6.784, 4.265, 20.61], [5.434, 1.571, 16.255], [3.238, 6.834, 20.412], [10.229, 5.948, 24.286], [1.48, 1.843, 23.856], [6.733, 9.761, 22.75], [3.089, 9.138, 17.346], [6.731, 5.952, 24.282], [6.793, 9.481, 20.659], [8.485, 9.402, 18.687], [3.24, 4.192, 20.63], [8.484, 0.375, 22.458], [6.731, 3.138, 24.23], [10.232, 3.135, 24.238], [3.23, 9.764, 22.747], [3.228, 8.391, 24.219], [1.48, 8.351, 22.266], [8.482, 7.097, 23.855], [1.48, 0.378, 22.46], [10.231, 4.507, 22.763], [8.491, 3.098, 22.277], [6.727, 8.392, 24.225], [5.253, 1.54, 18.44], [4.982, 8.352, 22.267], [10.223, 10.36, 16.871], [6.672, 5.563, 18.857], [3.109, 9.417, 20.478], [1.461, 6.37, 18.674], [6.837, 0.195, 19.012], [5.157, 3.516, 15.593], [8.486, 8.347, 22.268], [4.98, 5.624, 22.47], [6.787, 1.721, 20.406], [4.985, 0.378, 22.462], [6.731, 4.512, 22.76], [3.233, 3.138, 24.23], [6.398, 10.301, 16.906], [8.1, 4.042, 18.423], [10.448, 4.111, 17.227], [1.479, 7.099, 23.852], [10.11, 9.579, 20.643], [4.876, 8.083, 20.243], [10.23, 0.691, 24.276], [11.173, 7.549, 16.148], [8.483, 5.624, 22.469], [3.228, 4.511, 22.759], [4.983, 3.1, 22.273], [3.138, 8.867, 13.979], [8.299, 10.319, 15.629], [1.475, 2.574, 16.682], [0.343, 8.867, 12.312], [3.536, 5.57, 16.616], [10.128, 0.171, 19.028], [4.636, 5.206, 15.176], [6.149, 6.04, 14.302], [10.098, 2.058, 15.283], [1.378, 1.158, 18.552], [3.696, 2.185, 13.06], [3.361, 1.363, 16.799], [8.563, 5.64, 15.383], [4.915, 6.86, 18.589], [11.386, 9.075, 18.667], [2.179, 7.381, 13.321], [6.692, 6.966, 20.356], [6.319, 6.044, 16.733], [1.507, 3.246, 14.206], [5.333, 8.304, 16.886], [5.046, 4.253, 18.691], [5.095, 9.512, 18.838], [1.223, 9.082, 16.69], [8.599, 3.661, 16.168]]}, "notes_on_the_results": {"known_limit": "Where our DFT code holds a lanthanide's 4f shell in the core, it uses pslibrary's PAW files with an added f projector. That projector was set by agreement with VASP, so a repeat in VASP isn't wholly independent. "}, "run_times": ["melt and quench of 2 cells with the learned potential PET-MAD, 64 runs (168 atoms): 1,987 to 5,715 s each on 4 vCPUs (AMD EPYC, Intel Xeon).", "r²SCAN relaxation in our DFT code, 127 runs (168 atoms): 121 to 622 s each on 16 vCPUs (AMD EPYC, Intel Xeon).", "HSE06 single point in our DFT code, 4 runs (168 atoms): 424 to 1,151 s each on 16 vCPUs (AMD EPYC, Intel Xeon)."]}